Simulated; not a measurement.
{"reaction": "[Pt(C₂H₃N₃)(H₂O)₃]²⁺ + C₂H₃N₃ ⇌ [Pt(C₂H₃N₃)₂(H₂O)₂]²⁺ + H₂O", "what": "Binding of C₂H₃N₃, to give Pt(II) with 2 × 1,2,4-triazole, at a net charge of +2", "ligand": {"name": "1,2,4-triazole", "as_a_neutral_molecule": "C₂H₃N₃", "SMILES_without_its_movable_protons,_and_with_its_donors_numbered": "c1[n:3]c[n-:1][n:2]1"}, "about": "An equilibrium in water at 25 °C and infinite dilution, of the sort that decides what wet etches, cleans and polishes dissolve and keep in solution. A complex here has one central atom, and is given in its lowest form found, with whatever number of bound waters that has. Ions and ligands are crossed to fill series, so many of these species would really precipitate, polymerise or react further, or form too slowly to be seen, and none of that is considered.", "series": ["Binding of C₂H₃N₃, to give M(II) with 2 × 1,2,4-triazole, at a net charge of +2", "Binding of L, with a charge of 0, to give Pt(II) with 2 × L, at a net charge of +2", "Binding of C₂H₃N₃, to give Pt(II) with n × 1,2,4-triazole, at a net charge of +2"], "method": {"solvent": "There are two models of the water, both inside a continuum. The fuller one gives each solute 12 explicit outer waters, beyond any that are bound to its centre. The other has no outer waters. The continuum has no hydrogen bonds, and hydrates small or highly charged ions too weakly, so without outer waters a reaction that neutralises charge is often too favourable by many powers of ten.", "structures": "The learned potential OrbMol-v2, with a cheap continuum and corrections from DFT, searched the number of bound waters, the donors, the protons' places, the shape and the conformation. The lowest forms were then relaxed in B3LYP-D4 by PySCF, in C-PCM water with SMD's radii, with def2-SVP on H to F, def2-TZVP on heavier atoms (less the main groups' f functions), and diffuse functions on N, chalcogens and halogens. They were ranked by their free energy in ωB97M-V, the main method, less 8 kJ/mol for each bound water, which is our estimate of its gain from outer waters. The lowest was given outer waters, as were any close second and any likely form with one or two more bound waters, which may last only among outer ones. The lowest of those was then taken, by that method and the potential's vibrations, or by DFT's own where those were in doubt. It's used in every method. The model with no outer waters uses the form from which that cluster was begun, which needn't be its own lowest. Except under its clusters, a species is described below as it is with no outer waters.", "outer_waters": "The learned potential searched about 250 arrangements of the outer waters on that form, and B3LYP-D4 relaxed the whole of the likeliest cluster in which the solute keeps its protons and ligands. Its vibrations are from one-sided differences of DFT's forces, less the potential's estimate of their anharmonic error. A solute X has the chemical potential of X(H₂O)₁₂, less that of (H₂O)₁₂ at a twelfth of the liquid's concentration. One minimum so stands for the liquid's many arrangements. Bound waters may come off as it relaxes, which leaves more than 12 outer ones, and those further ones are subtracted at water's own chemical potential. The solute's conformation isn't searched again among the waters, so it may keep an inner hydrogen bond that they would really open. A free ligand, or an ion with only water's ligands, usually has the mean of two or three independent searches. Any CCSD(T) value with outer waters is ωB97M-V's, plus what CCSD(T) changes in the reaction without them, in which each proton is for this counted as H₃O⁺ less H₂O. There is none if a species has another form among the waters.", "free_energies": "All methods share the terms for nuclear motion: a rigid rotor with B3LYP-D4's unscaled harmonic vibrations, from differences of its forces, with Grimme's free-rotor entropy for modes under about 100 cm⁻¹. Small imaginary wavenumbers, which waters' nearly free turns often give, count as real. The terms include the spin's multiplicity and the symmetry number, which for a complex and its clusters is that of its donors on the nearest ideal polyhedron, halved if it's chiral and its ligand isn't. A linear complex has the whole molecule's, if that is larger. Other forms, conformers and orbital degeneracy aren't counted. Solutes are at 1 mol/L, and water is the pure liquid.", "energies": "Final energies are single points by PySCF, in the def2-TZVPD basis with density fitting, in SMD's continuum of water at 25 °C, with SMD18's radii for Br and I and at least 2 Å for each metal. Elements past Kr have def2's scalar-relativistic core potentials, and there is no other relativity, no spin–orbit coupling and no counterpoise correction. The second continuum is C-PCM, with 1.2 times the van der Waals radii (1.32 Å for H, and at least 2.4 Å for metals) and no surface tensions. The values in a vacuum are on the same structures. There most ions with two or more negative charges don't bind their last electrons, which only the basis holds in. CCSD(T) is a composite estimate of its basis limit in a vacuum, with ωB97M-V's solvation energy added: Hartree–Fock in quadruple zeta, MP2's correlation extrapolated from triple and quadruple zeta (both by PySCF), and Psi4's DLPNO-CCSD(T) less its local MP2 in triple zeta, with its normal cut-offs, but for a tight one on pairs and looser ones on triples. The bases are jun-cc-pV(n+d)Z for H, B to F and Al to Cl, cc-pwCVnZ for the d block, and aug-cc-pwCVnZ less its highest diffuse shell for the heavier p block, with core potentials from Cu on. The d block's outer cores and the heavier p block's d shells are correlated, and other cores are frozen. On 14 small reactions of ours, the local approximation was 0.014 eV (0.6% of their mean size) from canonical CCSD(T) on average, and at most 0.04 eV (3%), and bound every complex a little too weakly.", "water": "With outer waters, a water molecule's chemical potential is the step from (H₂O)₁₂ to (H₂O)₁₃, by the means of about 16 searches of each. Without them, it's that of one molecule in the continuum, at 55.34 mol/L.", "properties": "Charges, spins and Wiberg's bond orders are of ωB97M-V's orbitals in SMD, in intrinsic atomic orbitals that are built on the free atoms' Hartree–Fock orbitals. The frontier levels are that calculation's too, where the lowest empty one is often a diffuse state, and the dipole is about the centre of mass.", "tests": "Of 464 species that were searched again with twice the starts, 13 came out over 14 kJ/mol lower with outer waters, which is 2.5 powers of ten in a constant, and 13 as much higher. The largest fall was 25 kJ/mol. Of 925 searches of outer waters on ions that had several, 1 ended over 25 kJ/mol above their middle one, or the lower of two. Such a stray is left out, but wouldn't be noticed in a complex with a ligand, which nearly always has only one. In 189 reactions with no outer waters, ωB97M-V/def2-QZVPPD was 2.9 kJ/mol from the main method on average (4.2% of their free energies' mean size). In 189 reactions with no outer waters, ωB97M-V by Psi4 was 0.9 kJ/mol from the main method on average (1.3% of their free energies' mean size).", "runs": "The runs below include those on rival forms, whose warnings needn't apply to the forms that are used."}, "doubts": ["Some of these results are doubtful; see the notes after them."], "results": [{"model": "with 12 outer waters", "equation": "[Pt(C₂H₃N₃)(H₂O)₃]²⁺ + C₂H₃N₃ ⇌ [Pt(C₂H₃N₃)₂(H₂O)₂]²⁺ + H₂O", "known_error": "Against 553 binding constants that were measured, or follow from measured constants, ωB97M-V's values with 12 outer waters were 2.5 powers of ten off on average (50% of their mean size), with a mean error of +1.8. The other methods' average misses were: PBE0-D3(BJ) 3.3, r²SCAN-D4 2.9, CCSD(T) 2.5 (on 131). Between like-charged cases that differ only in the ion or the ligand, the 2741 changes were off by 67% of their measured mean size, and 92% of the 1754 of a power of ten or more had the right sign. Within one oxidation state, the 2708 changes were off by 67% of their measured mean size, and 92% of the 1736 of a power of ten or more had the right sign. The check of ωB97M-V, whose marks were 2 powers of ten, 50% and 85%, was missed. For the 270 with a ligand that we class, like this one, as binding by one donor, the mean error was +0.3, with a standard deviation of 1.9. For the 78 with this case's charges, the mean error was +2.4, with a standard deviation of 1.8. Too few have this ion or this ligand to give an error for those.", "scatter": "Independent searches of one solute's outer waters scatter by about 6 kJ/mol, which here is a standard deviation of about 1.5 in the value.", "log₁₀ K of binding": {"ωB97M-V": 10.5, "PBE0-D3(BJ)": 10.2, "r²SCAN-D4": 10.4, "CCSD(T)": 11.8}, "agreement": "The 4 methods agree in sign, and span 1.6, or 15% of ωB97M-V's value. They share the structures and the model of the water, whose errors aren't in that spread."}, {"model": "with no outer waters", "equation": "[Pt(C₂H₃N₃)(H₂O)₃]²⁺ + C₂H₃N₃ ⇌ [Pt(C₂H₃N₃)₂(H₂O)₂]²⁺ + H₂O", "known_error": "Against 553 binding constants that were measured, or follow from measured constants, ωB97M-V's values with no outer waters were 9.3 powers of ten off on average (185% of their mean size), with a mean error of +9.3. The other methods' average misses were: PBE0-D3(BJ) 10.0, r²SCAN-D4 10.1, LC-ωPBE-D3(BJ) 10.4, CCSD(T) 9.1 (on 188). Between like-charged cases that differ only in the ion or the ligand, the 2741 changes were off by 121% of their measured mean size, and 93% of the 1754 of a power of ten or more had the right sign. Within one oxidation state, the 2708 changes were off by 120% of their measured mean size, and 93% of the 1736 of a power of ten or more had the right sign. The check of ωB97M-V, whose marks were 2 powers of ten, 50% and 85%, was missed. For the 270 with a ligand that we class, like this one, as binding by one donor, the mean error was +6.9, with a standard deviation of 5.1. For the 78 with this case's charges, the mean error was +4.3, with a standard deviation of 3.5. Too few have this ion or this ligand to give an error for those.", "log₁₀ K of binding": {"ωB97M-V": 11.4, "PBE0-D3(BJ)": 12.8, "r²SCAN-D4": 12.2, "LC-ωPBE-D3(BJ)": 13.1, "CCSD(T)": 12.6}, "agreement": "The 5 methods agree in sign, and span 1.7, or 15% of ωB97M-V's value. They share the structures and the model of the water, whose errors aren't in that spread.", "in_another_continuum": {"ωB97M-V in C-PCM": 13.2}}], "free_energy's_parts_kJ_per_mol": {"ωB97M-V energy in a vacuum": -157.2, "ωB97M-V SMD solvation": 78.0, "B3LYP-D4 nuclear motion, with spin and symmetry": 14.1, "total with no outer waters": -65.1, "ωB97M-V change to the model with outer waters": 5.1, "total with 12 outer waters": -59.9}, "species": [{"species": "[Pt(C₂H₃N₃)(H₂O)₃]²⁺", "spin": "singlet", "spins_tried": ["singlet"], "coordination_number": 4, "shape": "square planar", "opposite_each_other": ["H₂O and H₂O", "H₂O and ring N (like atom 1) of C₂H₃N₃"], "bonds_to_the_centre": [{"donor": "ring N (like atom 1) of C₂H₃N₃", "B3LYP-D4_lengths_Å": [1.985], "ωB97M-V_bond_orders": [0.52]}, {"donor": "H₂O", "B3LYP-D4_lengths_Å": [2.042, 2.048, 2.076], "ωB97M-V_bond_orders": [0.38, 0.36, 0.31]}], "ωB97M-V_charges_e": {"Pt": 0.93, "C₂H₃N₃": 0.39, "H₂O, on average": 0.23}, "the_ligands'_movable_protons_are_on": {"ring N (like atom 3)": 1}, "most_positive_proton": {"on": "O", "ωB97M-V_charge_e": 0.459, "B3LYP-D4_bond_length_Å": 0.976}, "ωB97M-V_levels_eV": {"highest filled": -10.242, "lowest empty": 0.304}, "ωB97M-V_dipole_D": 6.87, "ωB97M-V_SMD_solvation_energy_kJ_per_mol": -857.3, "CCSD_T1_diagnostic": 0.0147, "B3LYP-D4_zero_point_energy_kJ_per_mol": 368.8, "symmetry_number": 2, "searched": {"relaxations by the learned potential": 528, "constitutions ranked by DFT": 23, "forms that DFT began to relax": 11}, "its_clusters_with_outer_waters": [{"hydrogen_bonds_given_to_the_outer_waters": 6, "hydrogen_bonds_taken_from_them": 1, "ωB97M-V_charge_on_them_e": 0.58, "B3LYP-D4_bonds_to_the_centre_Å": {"ring N (like atom 1) of C₂H₃N₃": [1.992], "H₂O": [2.033, 2.047, 2.057]}, "ωB97M-V_chemical_potential_less_that_with_no_outer_waters_kJ_per_mol": -48.2}]}, {"species": "C₂H₃N₃", "spin": "singlet", "the_ligands'_movable_protons_are_on": {"ring N (like atom 1)": 1}, "most_positive_proton": {"on": "N", "ωB97M-V_charge_e": 0.378, "B3LYP-D4_bond_length_Å": 1.02}, "ωB97M-V_most_negative_donor's_charge_e": -0.51, "ωB97M-V_levels_eV": {"highest filled": -10.079, "lowest empty": 1.347}, "ωB97M-V_dipole_D": 4.02, "ωB97M-V_SMD_solvation_energy_kJ_per_mol": -46.5, "CCSD_T1_diagnostic": 0.0138, "B3LYP-D4_zero_point_energy_kJ_per_mol": 157.5, "symmetry_number": 1, "searched": {"relaxations by the learned potential": 132, "constitutions ranked by DFT": 2, "forms that DFT began to relax": 2}, "its_clusters_with_outer_waters": [{"hydrogen_bonds_given_to_the_outer_waters": 1, "hydrogen_bonds_taken_from_them": 3, "ωB97M-V_charge_on_them_e": -0.1, "ωB97M-V_chemical_potential_less_that_with_no_outer_waters_kJ_per_mol": 20.5}, {"hydrogen_bonds_given_to_the_outer_waters": 1, "hydrogen_bonds_taken_from_them": 3, "ωB97M-V_charge_on_them_e": -0.1, "ωB97M-V_chemical_potential_less_that_with_no_outer_waters_kJ_per_mol": 21.4}, {"hydrogen_bonds_given_to_the_outer_waters": 1, "hydrogen_bonds_taken_from_them": 2, "ωB97M-V_charge_on_them_e": -0.1, "ωB97M-V_chemical_potential_less_that_with_no_outer_waters_kJ_per_mol": 20.8}]}, {"species": "[Pt(C₂H₃N₃)₂(H₂O)₂]²⁺", "spin": "singlet", "spins_tried": ["singlet"], "coordination_number": 4, "shape": "square planar", "opposite_each_other": ["H₂O and ring N (like atom 1) of C₂H₃N₃", "H₂O and ring N (like atom 3) of C₂H₃N₃"], "bonds_to_the_centre": [{"donor": "ring N (like atom 1) of C₂H₃N₃", "B3LYP-D4_lengths_Å": [1.988], "ωB97M-V_bond_orders": [0.51]}, {"donor": "ring N (like atom 3) of C₂H₃N₃", "B3LYP-D4_lengths_Å": [1.998], "ωB97M-V_bond_orders": [0.49]}, {"donor": "H₂O", "B3LYP-D4_lengths_Å": [2.076, 2.08], "ωB97M-V_bond_orders": [0.32, 0.3]}], "ωB97M-V_charges_e": {"Pt": 0.88, "C₂H₃N₃, on average": 0.36, "H₂O, on average": 0.2}, "the_ligands'_movable_protons_are_on": {"ring N (like atom 1)": 1, "ring N (like atom 3)": 1}, "most_positive_proton": {"on": "O", "ωB97M-V_charge_e": 0.454, "B3LYP-D4_bond_length_Å": 0.975}, "ωB97M-V_levels_eV": {"highest filled": -10.134, "lowest empty": 0.452}, "ωB97M-V_dipole_D": 4.32, "ωB97M-V_SMD_solvation_energy_kJ_per_mol": -795.0, "CCSD_T1_diagnostic": 0.0149, "B3LYP-D4_zero_point_energy_kJ_per_mol": 464.3, "symmetry_number": 1, "searched": {"relaxations by the learned potential": 264, "constitutions ranked by DFT": 18, "forms that DFT began to relax": 9}, "other_forms": [{"form": "[Pt(C₂H₃N₃)₂(H₂O)₂]²⁺", "spin": "singlet", "shape": "square planar", "donors": {"ring N (like atom 1) of C₂H₃N₃": 2, "H₂O": 2}, "the_ligands'_movable_protons_are_on": {"ring N (like atom 3)": 2}, "free_energy_above_it_with_no_outer_waters_kJ_per_mol": {"ωB97M-V": 2.8, "PBE0-D3(BJ)": 3.5, "r²SCAN-D4": 1.7, "LC-ωPBE-D3(BJ)": 4.0}}], "B3LYP-D4_harmonic_wavenumbers_cm⁻¹": "28i 23 57 62 102 110 146 196 232 265 268 270 299 318 323 451 457 620 629 646 669 692 694 705 717 809 880 892 899 906 907 978 978 1000 1039 1078 1104 1127 1165 1175 1202 1241 1296 1335 1358 1432 1457 1530 1555 1575 1585 1586 1603 3288 3290 3297 3302 3431 3567 3572 3699 3734 3767", "B3LYP-D4_atoms_Å": "Pt 0.000 0.000 0.000; C -2.745 -0.857 0.866; N -1.951 0.121 0.417; C -2.762 1.219 0.287; N -4.001 0.954 0.634; N -3.966 -0.347 0.992; H -2.459 -1.882 1.094; H -2.414 2.189 -0.061; C 1.914 0.894 3.428; N 0.660 1.069 3.924; C -0.200 0.815 2.918; N 0.517 0.498 1.854; N 1.847 0.546 2.167; H 2.826 1.028 4.006; H -1.284 0.867 2.987; O -0.499 -0.556 -1.941; O 2.025 -0.165 -0.430; H 0.270 -0.829 -2.475; H 2.318 0.464 -1.115; H -4.809 -0.829 1.312; H 2.496 0.083 0.403; H 0.408 1.342 4.875; H -0.932 0.160 -2.443", "forms_compared_with_outer_waters": {"about": "Each is from its own search, and as DFT left it. Their free energies are by ωB97M-V and the learned potential's vibrations, and are unsure by about 10 kJ/mol. ", "forms": [{"form": "[Pt(C₂H₃N₃)₂(H₂O)₂]²⁺", "spin": "singlet", "shape": "square planar", "donors": {"ring N (like atom 3) of C₂H₃N₃": 1, "ring N (like atom 1) of C₂H₃N₃": 1, "H₂O": 2}, "the_ligands'_movable_protons_are_on": {"ring N (like atom 1)": 1, "ring N (like atom 3)": 1}, "free_energy_kJ_per_mol": 0}, {"form": "[Pt(C₂H₃N₃)₂(H₂O)₂]²⁺", "spin": "singlet", "shape": "square planar", "donors": {"ring N (like atom 1) of C₂H₃N₃": 2, "H₂O": 2}, "the_ligands'_movable_protons_are_on": {"ring N (like atom 3)": 2}, "free_energy_kJ_per_mol": 11}]}, "its_clusters_with_outer_waters": [{"hydrogen_bonds_given_to_the_outer_waters": 6, "hydrogen_bonds_taken_from_them": 2, "ωB97M-V_charge_on_them_e": 0.47, "B3LYP-D4_bonds_to_the_centre_Å": {"ring N (like atom 1) of C₂H₃N₃": [1.998], "ring N (like atom 3) of C₂H₃N₃": [2.0], "H₂O": [2.053, 2.058]}, "ωB97M-V_chemical_potential_less_that_with_no_outer_waters_kJ_per_mol": -31.3}], "the_first_cluster's_B3LYP-D4_atoms_Å": "Pt 0.000 0.000 0.000; C -2.947 -0.090 0.558; N -1.780 0.546 0.730; C -2.080 1.632 1.508; N -3.360 1.684 1.809; N -3.885 0.595 1.204; H -3.111 -1.005 -0.005; H -1.346 2.365 1.833; C 1.917 1.693 3.160; N 1.494 0.571 3.797; C 0.831 -0.157 2.879; N 0.858 0.503 1.733; N 1.538 1.674 1.903; H 2.491 2.487 3.634; H 0.353 -1.118 3.053; O -0.927 -0.505 -1.761; O 1.800 -0.616 -0.785; H -0.529 -1.305 -2.230; H 1.958 -0.277 -1.726; H -4.906 0.376 1.277; H 2.621 -0.319 -0.293; H 1.650 0.318 4.805; H -0.880 0.255 -2.411; O 1.643 2.778 -2.751; H 1.810 3.547 -3.316; H 0.769 2.418 -3.037; O -6.591 0.097 1.448; H -6.800 -0.673 2.001; H -7.046 -0.075 0.608; O 0.640 -0.539 -4.995; H 0.316 -1.323 -4.500; H 1.449 -0.298 -4.488; O -0.619 1.403 -3.579; H -0.249 0.767 -4.250; H -1.404 1.805 -3.982; O 2.574 -3.029 -1.953; H 2.695 -3.848 -1.449; H 2.293 -2.357 -1.298; O 4.114 0.322 0.058; H 4.427 0.263 0.973; H 3.838 1.268 -0.080; O 2.531 0.216 -3.154; H 3.463 -0.073 -3.029; H 2.491 1.196 -3.084; O 4.809 -1.119 -2.287; H 4.719 -0.663 -1.423; H 4.215 -1.892 -2.209; O 2.975 2.759 -0.275; H 2.448 2.762 -1.103; H 2.344 2.521 0.443; O 1.940 -0.014 6.443; H 2.508 -0.788 6.586; H 1.133 -0.203 6.948; O -1.697 -4.665 -3.150; H -2.608 -4.362 -3.295; H -1.530 -5.282 -3.881; O 0.046 -2.538 -3.107; H 0.910 -2.852 -2.759; H -0.555 -3.321 -3.135"}], "notes_on_the_results": {"doubts": ["[Pt(C₂H₃N₃)₂(H₂O)₂]²⁺: In a cluster with outer waters: It has an imaginary wavenumber of 121i cm⁻¹, which was counted as real, so it may not be a minimum."]}, "run_times": ["a search by a learned potential (OrbMol-v2, with a cheap continuum), with single points by B3LYP-D4 in C-PCM water in PySCF, 3 runs (3 to 21 atoms): 18 to 300 s each on 8 vCPUs (AMD EPYC).", "relaxation of the likeliest forms by B3LYP-D4 in C-PCM water, in PySCF, 3 runs (18 to 23 atoms): 136 to 926 s each on 8 vCPUs (AMD EPYC).", "a search by a learned potential (OrbMol-v2, with a cheap continuum), with single points and forces by B3LYP-D4 in C-PCM water in PySCF, 2 runs (21 atoms): 462 to 490 s each on 8 vCPUs (AMD EPYC).", "relaxation of the likeliest forms by B3LYP-D4 in C-PCM water, in PySCF, 2 runs (3 to 8 atoms): 17 to 44 s each on 4 vCPUs (AMD EPYC).", "vibrations by B3LYP-D4 in C-PCM water, in PySCF, 2 runs (3 to 8 atoms): 5 to 62 s each on 4 vCPUs (AMD EPYC).", "def2-TZVPD single points in PySCF, in four functionals in SMD water, and in ωB97M-V also in C-PCM and a vacuum, 8 runs (3 to 23 atoms): 11 to 1,170 s each on 4 vCPUs (AMD EPYC, Intel Xeon).", "vibrations by B3LYP-D4 in C-PCM water, in PySCF, 3 runs (18 to 23 atoms): 265 to 779 s each on 16 vCPUs (AMD EPYC).", "a search of outer waters by a learned potential (OrbMol-v2, with a cheap continuum), 6 runs (44 to 59 atoms): 694 to 1,449 s each on 32 vCPUs (AMD EPYC, Intel Xeon).", "relaxation with outer waters by B3LYP-D4 in C-PCM water, in PySCF, 6 runs (44 to 59 atoms): 395 to 1,975 s each on 16 vCPUs (AMD EPYC, Intel Xeon).", "vibrations with outer waters by B3LYP-D4 in C-PCM water, in PySCF, 8 runs (44 to 59 atoms): 1,163 to 2,733 s each on 32 vCPUs (AMD EPYC, Intel Xeon).", "def2-TZVPD single points in PySCF, in three functionals in SMD water, 4 runs (44 to 54 atoms): 509 to 1,213 s each on 16 vCPUs (AMD EPYC).", "a search by a learned potential (OrbMol-v2, with a cheap continuum), with single points and forces by B3LYP-D4 in C-PCM water in PySCF (26 atoms): 694 s on 16 vCPUs (AMD EPYC).", "def2-TZVPD single points in PySCF, in three functionals in SMD water, 2 runs (59 atoms): 946 to 996 s each on 32 vCPUs (AMD EPYC, Intel Xeon)."]}